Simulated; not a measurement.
{"formula": "Cr2GeC", "space_group": "P6_3/mmc", "property": "the elastic constants, and the bulk, shear and Young's moduli", "method": {"name": "small strains, starting from the crystal as relaxed in optB88-vdW", "program": "VASP 6.6.1", "run_in": "optB88-vdW", "as_run": ["VASP strained the relaxed crystal, in optB88-vdW."], "in_general": "The cell is strained slightly along each independent direction, its atoms are relaxed, and the elastic constants are read from the stresses, in the ground state's own method and magnetic order. The moduli are Hill's means for a dense polycrystal at 0 K. They say how a perfect crystal gives at first, and nothing of when it yields or breaks. Our DFT code, VASP or ABINIT gives the forces and stresses, and our own scripts fit the constants to them. Outside our DFT code they also relax the atoms, and they correct VASP's stress for its cutoff."}, "notes": ["VASP strained the relaxed crystal, in optB88-vdW."], "structure": {"cell": {"a": 2.958, "c": 11.935}, "sites": [["Cr", "4f", "1/3", "2/3", 0.5862], ["Ge", "2c", "1/3", "2/3", 0.25], ["C", "2a", 0, 0, 0]], "relaxed_in": "optB88-vdW", "starting_structure": "a calculated one from the Materials Project"}, "values": {"bulk_modulus_in_GPa": 182, "shear_modulus_in_GPa": 87, "Young's_modulus_in_GPa": 225}, "notes_on_the_results": {"notes": ["Elastic constants in GPa (atoms relaxed under strains of about 2%, x along a and y in the plane of a and b, averaged over magnetic domains): C₁₁ = 278, C₁₂ = 132, C₁₃ = 124, C₃₃ = 325, C₄₄ = 99.2.", "A polycrystal, by Hill's mean: bulk modulus 182 GPa, shear modulus 86.8 GPa, Young's modulus 225 GPa, Poisson's ratio 0.29."]}, "run_times": {"this_calculation": ["The learned potential PET-OMat, finite-difference Hessian to precondition DFT's relaxation, 7 runs (16 atoms): 8 s each on 4 vCPUs (Intel Xeon), summing to 56 s.", "VASP, optB88-vdW relaxation in a fixed cell for the elastic constants, 7 runs (16 atoms, 1,100 k-points, spin-polarised): from 20 min (2 steps) to 2.1 h (3 steps) on 32 vCPUs, summing to 10 h.", "Together these used 336 vCPU-hours."]}}